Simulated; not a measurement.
{"formula": "Sr(NO3)2", "space_group": "Fdd2", "property": "dielectric response", "method": {"name": "r²SCAN perturbation theory, at 0 K", "program": "dft", "known_error": "In our tests against measurements, in r²SCAN, electronic permittivities of main-group and closed-shell compounds were typically 4% too high (65 crystals), and static ones under 20 were 4% off (85, mostly measured at room temperature)."}, "notes": ["The indices and the reflectance, at normal incidence, hold well below the gap and above the vibrations, and the polarisability is by Clausius and Mossotti's relation. A single permittivity is a mean over directions, and the single index and the reflectance follow from the mean electronic permittivity. The principal indices are listed lowest first, and the birefringence is their spread.", "Tensors have x along a and y in the plane of a and b, and a Born tensor is that of the atom at its site's listed position, with a row for each direction of the field. An element's sites are numbered in the structure's order.", "The listed frequencies are harmonic, at Γ and transverse, with each degenerate set given once. Stability away from Γ wasn't calculated.", "The static permittivity is for a cell that keeps its shape, so it leaves out any part from a piezoelectric strain.", "The remaining notes are on the crystal's structure and ground state.", "The gap in r²SCAN is typically 20 to 30% too narrow, by our tests."], "caution": "The crystal's structure or ground state is in some doubt; see the notes after the results.", "values": {"static_permittivity": 9.21, "electronic_permittivity": 2.46, "ionic_permittivity": 6.75, "refractive_index": 1.57, "principal_refractive_indices": [1.479, 1.606, 1.616], "birefringence": 0.138, "reflectance_below_the_gap": 0.049, "electronic_polarisability_Å3_per_formula_unit": 9.43, "static_permittivity_tensor": [[15.3, 0, 0], [0, 7.23, 0], [0, 0, 5.09]], "electronic_permittivity_tensor": [[2.61, 0, 0], [0, 2.58, 0], [0, 0, 2.19]], "born_charges_e": [{"site": "Sr", "mean": 2.74, "tensor": [[2.8, -0.1, 0], [0.12, 2.79, 0], [0, 0, 2.64]]}, {"site": "N", "mean": 2.0, "tensor": [[2.49, -0.3, -0.9], [-0.31, 2.52, -0.73], [-1.08, -0.81, 0.99]]}, {"site": "O1", "mean": -1.15, "tensor": [[-0.94, -0.33, -0.37], [-0.36, -1.58, -0.7], [-0.42, -0.76, -0.92]]}, {"site": "O2", "mean": -1.16, "tensor": [[-1.19, 0.51, -0.07], [0.61, -1.72, -0.23], [-0.12, -0.26, -0.56]]}, {"site": "O3", "mean": -1.07, "tensor": [[-1.77, -0.06, -0.78], [-0.07, -0.61, 0.12], [-0.77, 0.13, -0.82]]}], "infrared_active_frequencies_cm-1": [40, 48, 70, 72, 80, 98, 104, 107, 127, 136, 138, 138, 151, 155, 160, 168, 182, 206, 213, 222, 711, 712, 719, 753, 754, 755, 810, 816, 818, 1104, 1109, 1111, 1351, 1364, 1414, 1462, 1469, 1477], "permittivity_that_each_adds": [3.31, 0.44, 0.02, 0.0, 0.04, 0.04, 0.0, 0.29, 0.01, 0.19, 0.77, 0.01, 0.52, 0.1, 0.2, 0.02, 0.03, 0.13, 0.19, 0.12, 0.0, 0.0, 0.0, 0.0, 0.0, 0.0, 0.0, 0.0, 0.0, 0.0, 0.0, 0.0, 0.01, 0.13, 0.02, 0.09, 0.04, 0.0], "other_optical_frequencies_cm-1": [70, 78, 126, 140, 148, 181, 193, 722, 756, 813, 1106, 1375, 1470], "highest_polar_longitudinal_frequency_cm-1": 1546}, "measured": ["Measured on Sr(NO3)2 (Pa-3): electronic permittivity 2.46.", "Measured on Sr(NO3)2 (Pa-3): refractive index 1.588 (single crystal, at 589 nm, 298 K).", "Measured on Sr(NO3)2 (Pa-3): refractive index 1.567 (at 589.3 nm, 293 K).", "Measured on SrN2O6 (Pa-3): refractive index 1.587 (powder, at 589 nm, grain immersion).", "Measured on Sr(NO3)2 (cubic, Pa-3): static permittivity 5.33 (at 167 kHz).", "Measured on Sr(NO3)2 (phase not stated): static permittivity 5.33 (292 K, at 0.2 MHz).", "Measured on Sr(NO3)2 (Pa-3): static permittivity 5.33 (292 K, at 200 kHz)."], "structure": {"cell": {"a": 11.276, "b": 12.289, "c": 6.965}, "sites": [["Sr", "8a", 0, 0, 0], ["N", "16b", 0.0265, 0.215, 0.6307], ["O", "16b", 0.0186, 0.3642, 0.2162], ["O", "16b", 0.0352, 0.1994, 0.1182], ["O", "16b", 0.1235, 0.4601, 0.8096]], "relaxed_in": "r²SCAN", "starting_structure": "a calculated one from the Alexandria database"}, "ground_state": {"method": "r²SCAN", "program": "dft", "energy_above_hull_meV_per_atom": 29, "magnetic_order": "none"}, "notes_on_the_results": {"notes": ["Of the 6.75 that the ions add to the mean permittivity, 3.31 comes from the vibration at 40 cm⁻¹ (kinetic energy 58% O and 38% Sr) and 0.77 from that at 138 cm⁻¹ (47% Sr and 45% O). The polar vibrations' mean frequency, weighted by what each adds and taken over inverse squares, is 52 cm⁻¹.", "The lowest optical vibration's kinetic energy is 58% O and 38% Sr, and the highest one's 70% N and 30% O.", "The remaining notes are on the crystal's structure and ground state.", "The crystal lies 29 meV per atom above another structure of this formula, a measured one (COD 9011344) in space group Pa-3."]}, "run_times": {"this_property": ["r²SCAN DFPT Γ-point phonons, permittivity and Born charges with their ground state (18 atoms, 45 k-points, further k-points of its own for the field's response): 26 s on 16 vCPUs (AMD EPYC)."]}}